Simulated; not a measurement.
{"formula": "BeAs2", "space_group": "C2/c", "property": "electric field gradients and quadrupole couplings", "method": {"name": "r²SCAN", "program": "dft", "known_error": "In our tests on 74 crystals, 83 quadrupole couplings of various elements lay typically 10% from the measured ones, and within 25% four times in five, though small ones can be far off."}, "notes": ["The gradients are for atoms at rest. Vzz is the tensor's principal value of largest size. A coupling is the size of eQVzz/h, for the isotope's tabulated quadrupole moment Q (Stone, IAEA, INDC(NDS)-0833, 2021). A site's number counts its element's sites in the structure's order."], "structure": {"cell": {"a": 10.694, "b": 10.692, "c": 8.369, "beta": 108.61}, "sites": [["Be", "8f", 0.0826, 0.1862, 0.0755], ["Be", "8f", 0.17, 0.4389, 0.4242], ["As", "4e", 0, 0.0746, 0.25], ["As", "4e", 0, 0.5503, 0.25], ["As", "8f", 0.0798, 0.3125, 0.5705], ["As", "8f", 0.1691, 0.0627, 0.9273], ["As", "8f", 0.2381, 0.3122, 0.2504]], "relaxed_in": "r²SCAN", "starting_structure": "a guess, made by putting other elements into another crystal's structure, and relaxing or resizing it with learned potentials"}, "values": {"sites": {"Be1": {"Vzz_1e21_V_per_m2": -0.139, "asymmetry": 0.38, "isotope": "9Be", "quadrupole_coupling_size_MHz": 0.178, "highest_NQR_line_MHz": 0.091}, "Be2": {"Vzz_1e21_V_per_m2": -0.11, "asymmetry": 0.59, "isotope": "9Be", "quadrupole_coupling_size_MHz": 0.14, "highest_NQR_line_MHz": 0.074}, "As1": {"Vzz_1e21_V_per_m2": -25.9, "asymmetry": 0.5, "Vzz_axis": "at 32° to its shortest bond (to Be)", "isotope": "75As", "quadrupole_coupling_size_MHz": 195, "highest_NQR_line_MHz": 101}, "As2": {"Vzz_1e21_V_per_m2": -26.3, "asymmetry": 0.5, "Vzz_axis": "at 32° to its shortest bond (to Be)", "isotope": "75As", "quadrupole_coupling_size_MHz": 198, "highest_NQR_line_MHz": 103}, "As3": {"Vzz_1e21_V_per_m2": -28.8, "asymmetry": 0.53, "Vzz_axis": "at 32° to its shortest bond (to Be)", "isotope": "75As", "quadrupole_coupling_size_MHz": 216, "highest_NQR_line_MHz": 113}, "As4": {"Vzz_1e21_V_per_m2": -29.8, "asymmetry": 0.56, "Vzz_axis": "at 33° to its shortest bond (to Be)", "isotope": "75As", "quadrupole_coupling_size_MHz": 224, "highest_NQR_line_MHz": 118}, "As5": {"Vzz_1e21_V_per_m2": -26.1, "asymmetry": 0.5, "Vzz_axis": "at 32° to its shortest bond (to Be)", "isotope": "75As", "quadrupole_coupling_size_MHz": 196, "highest_NQR_line_MHz": 102}}}, "ground_state": {"method": "r²SCAN", "program": "dft", "energy_above_hull_meV_per_atom": 0, "magnetic_order": "none"}, "notes_on_the_results": {"notes": ["By Löwdin's projections, As2's p orbital along the axis of Vzz holds 1.32 electrons, and the two across it 1.00 each on average; As3's p orbital along the axis of Vzz holds 1.33 electrons, and the two across it 1.00 each on average; As4's p orbital along the axis of Vzz holds 1.35 electrons, and the two across it 1.00 each on average. These counts move charge from anions to cations, so they compare only between sites with like neighbours, and to about 0.03 electron. In our tests such counts followed large changes of a gradient, but not always those of about 10%.", "The remaining notes are on the crystal's structure and ground state.", "At its size, the gap in r²SCAN is typically 20 to 40% too narrow, by our tests, and can be under half the real one."]}, "run_times": {"this_property": ["r²SCAN single point with electric field gradients (24 atoms, 100 k-points): 12 s on 16 vCPUs (AMD EPYC).", "r²SCAN single point (24 atoms, 100 k-points): 22 s on 16 vCPUs (AMD EPYC).", "Together these used 9.1 vCPU-minutes."]}}